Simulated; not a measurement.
{"formula": "C26H8F2N4S4", "space_group": "P-1", "property": "refractive index and optical absorption", "method": {"name": "r²SCAN+rVV10 by independent particles, moved to HSE06's gap, without excitons, local fields, phonons or spin–orbit coupling", "program": "dft", "known_error": "In our tests on three crystals of molecules or rare-gas atoms the refractive index was 6 to 9% too high, partly because their relaxed cells are denser than the measured ones."}, "notes": ["Local fields, which are strong in a molecule or a molecular ion, would lower the index most along its bonds, and can halve the birefringence.", "The onsets rest on HSE06's gap, which is too narrow in such crystals, and leave out excitons, which lower a real edge and so take back much of that error, or reverse it. In our two tests, that gap lay 0.3 and 0.4 eV above the measured edge of absorption.", "Coordinates of k are in the reciprocal axes of the conventional cell."], "caution": "The crystal's structure or ground state is in some doubt; see the notes after the results.", "values": {"refractive_index_at_long_wavelengths": 2.53, "electronic_permittivity": 6.61, "refractive_index_at_589_nm": 1.53, "refractive_index_at_589_nm_by_polarisation": {"at 50° from c": 0.98, "at 38° from b": 1.38, "at 38° from a": 2.28}, "birefringence_at_long_wavelengths": 1.068, "birefringence_at_589_nm": 1.297, "abbe_number": null, "onset_of_direct_absorption_at_1_per_μm_eV": 0.84, "onset_above_band_gap_eV": 0.06, "onset_of_direct_absorption_at_10_per_μm_eV": 1.21, "direct_absorption_at_589_nm_per_μm": 24, "efficiency_of_an_ideal_solar_cell_0.5_μm_thick_by_direct_absorption_percent": 23.3}, "structure": {"cell": {"a": 7.58, "b": 7.754, "c": 9.162, "alpha": 101.77, "beta": 99.61, "gamma": 97.13}, "sites": [["C", "2i", 0.0371, 0.0315, 0.3637], ["C", "2i", 0.0576, 0.5165, 0.3639], ["C", "2i", 0.1154, 0.4419, 0.6139], ["C", "2i", 0.1338, 0.9436, 0.5945], ["C", "2i", 0.1648, 0.4617, 0.4733], ["C", "2i", 0.163, 0.8643, 0.8324], ["C", "2i", 0.17, 0.9746, 0.4563], ["C", "2i", 0.1755, 0.3712, 0.8634], ["C", "2i", 0.2291, 0.3854, 0.725], ["C", "2i", 0.2437, 0.8854, 0.7095], ["C", "2i", 0.2735, 0.8026, 0.9437], ["C", "2i", 0.4015, 0.3375, 0.7144], ["C", "2i", 0.4368, 0.7782, 0.9029], ["H", "2i", 0.1042, 0.5262, 0.2598], ["H", "2i", 0.2374, 0.775, 0.0468], ["H", "2i", 0.2975, 0.9521, 0.4231], ["H", "2i", 0.4504, 0.2658, 0.0343], ["N", "2i", 0.1359, 0.359, 0.9782], ["N", "2i", 0.4576, 0.7067, 0.2834], ["S", "2i", 0.0547, 0.083, 0.1891], ["S", "2i", 0.4571, 0.8293, 0.732], ["F", "2i", 0.3252, 0.4217, 0.4506]], "relaxed_in": "r²SCAN+rVV10", "starting_structure": "a measured one from the Crystallography Open Database"}, "ground_state": {"method": "r²SCAN+rVV10", "program": "dft", "energy_above_hull_meV_per_atom": 379, "magnetic_order": "none"}, "notes_on_the_results": {"notes": ["Every transition is moved up by 0.36 eV, which makes the least direct gap 0.81 eV, as in HSE06. The band gap in HSE06 is 0.78 eV, and without phonons nothing is absorbed between the two.", "The transition across r²SCAN+rVV10's least direct gap, at the zone-boundary point k = (0.5, 0.5, −0.5), is weak: its Kane energy 2|p|²/m is 0.03 eV, as a mean over polarisations. The first transition at that point whose mean Kane energy is 1 eV or more lies 0.99 eV higher.", "Some polarisation reaches 1 per μm at 0.81 eV, and each has done so by 3.07 eV. But they don't all reach it at once until 3.47 eV.", "Up to 8 eV, the mean ε₂, smoothed by 0.1 eV, has 10 peaks, of which the lowest in energy and the most prominent are 3.7 at 1.2 eV, 12 at 1.8 eV, 3.9 at 3.1 eV and 5.3 at 3.5 eV.", "Light of 589 nm lies above the direct gap, so the index there is the real part of a complex one, which we haven't tested and which can change fast with the wavelength. The mean index doesn't rise from 656 nm to 486, where it is 2.36 and 1.63, so it has no Abbe number.", "The mean indices, the absorption, its onsets and the efficiency are from n and k averaged over the three principal polarisations, whose permittivities are the eigenvalues of the complex tensor. The electronic permittivity is the mean of those eigenvalues in the static limit, and so needn't be the mean index squared. At 589 nm the three polarisations have indices of 1.01, 1.31 and 2.27, and coefficients 4πk/λ of 65, 5.4 and 0.44 per μm. The principal polarisations aren't all linear here, so their indices differ from those of linear ones, which give the birefringence. The onsets that are given for single polarisations are for linear ones, which needn't be these. Where the polarisations differ much, a real film or powder can be far from their mean, depending on its grains' size and orientation. For the first polarisation, ε₁ is negative, and a flat face would reflect 70% of the light, so the coefficient says how fast light dies away inside the crystal, and not how much of a beam is absorbed. Strong transitions at lower photon energies push at least one polarisation's ε₁ near or below zero there. Local fields and those transitions' lifetimes would move and weaken that resonance, so the values at this wavelength are only rough.", "Sunlight (AM1.5G) offers 55.5 mA/cm² above the band gap of 0.78 eV, of which a film 500 nm thick on a mirror, with no reflection at its front, absorbs 50.6. With only the radiative loss of a perfect absorber with that gap, a film's efficiency would be 23.3%.", "At photon energies where a polarisation has a negative ε₁ and an ε₂ under 0.05, it reflects light and hardly absorbs it, so its k counts as zero in the absorption, the onsets and the efficiency.", "The remaining notes are on the crystal's structure and ground state.", "Its volume ends 6% smaller than in the measured structure from which it began. The calculation leaves out thermal and zero-point expansion.", "In r²SCAN+rVV10, a gap as narrow as this crystal's is often half the real one, or less."]}, "run_times": {"this_property": ["HSE06 single point with band energies (44 atoms, 36 k-points, bands at 7 k-points): 39 s on 32 vCPUs (AMD EPYC).", "r²SCAN+rVV10 single point with independent-particle optics (44 atoms, 75 k-points, 202 bands, k·p interpolation between the k-points): 56 s on 16 vCPUs (AMD EPYC).", "r²SCAN+rVV10 single point with independent-particle optics (44 atoms, 75 k-points, 1 k-point for the optics, 50 empty bands): 35 s on 16 vCPUs (AMD EPYC).", "Together these used 45 vCPU-minutes."]}}